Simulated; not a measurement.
{"formula": "La2MgCrO6", "space_group": "C2/m", "property": "magnetocrystalline anisotropy and orbital moments", "method": {"name": "r²SCAN with spin–orbit coupling, in the projected form, by second variation", "program": "dft", "known_error": "Our tests hardly cover such a crystal, and so don't give its error. r²SCAN has no unique form for spins that can tilt. On 60 random magnets with small cells, in the DFT code but with older PAW data and coarser k-meshes, the spin–orbit part in its multicollinear form, which we trust less, differed from the projected form's by a median of 21%, and had the other sign for 6. In the projected form, second variation came within 10% of self-consistent runs for 56 of the 58 of those that had both."}, "notes": ["Spin–orbit coupling is added to the collinear state by second variation. In r²SCAN the spin moments within atomic spheres are Cr ±1.61 μB. This calculation leaves out the U, so its moments and gap differ from the ground state's. Without spin–orbit coupling, and on a rough k-mesh, the gap is about 0.5 eV.", "The anisotropy is for 0 K, and includes the dipolar energy. We haven't tested the orbital moments against measurements.", "The remaining notes are on the crystal's structure and ground state.", "r²SCAN+U can choose the wrong magnetic order, or give one to a crystal that really has none."], "caution": "Some of these results are doubtful; see the notes after them.", "structure": {"cell": {"a": 9.568, "b": 5.434, "c": 5.515, "beta": 124.71}, "sites": [["La", "4i", 0.2502, 0, 0.7461], ["Mg", "2a", 0, 0, 0], ["Cr", "2d", 0, 0.5, 0.5], ["O", "4i", 0.2559, 0, 0.1812], ["O", "8j", 0.0397, 0.2575, 0.301]], "relaxed_in": "r²SCAN+U (U = 1 eV on Cr)", "starting_structure": "a calculated one from the Alexandria database"}, "values": {"anisotropy_constant_MJ_per_m3": 0.013, "anisotropy_energy_meV_per_magnetic_atom": 0.0098, "easy_axis": "[−0.30 0 1]", "hard_axis": "[0.69 0 1]", "direction_is_clear_of_the_known_error": false, "orbital_moments_μB": {"spins along [−0.30 0 1]": {"Cr": -0.031}, "spins along b": {"Cr": -0.032}}}, "ground_state": {"method": "r²SCAN+U", "program": "dft", "energy_above_hull_meV_per_atom": 0, "magnetic_order": "antiferromagnetic"}, "notes_on_the_results": {"notes": ["In the calculated order, spins are parallel out to 5.43 Å, and opposed in 2/3 of the Cr–Cr pairs at 5.51 Å and in all at 5.53 Å. The real crystal's pattern can be another.", "These values may be far off, even in sign, since it is an insulator whose Cr has 2 of one spin's d orbitals, and none of the other's, over 80% full.", "The easiest direction comes out as [−0.30 0 1]. Spins along b cost 0.0098 meV per magnetic atom more, and along [0.69 0 1], the hardest, 0.1781. The barrier between the first two is K = 0.0134 MJ/m³, to within about 0.0005 from the k-points and their smearing. K is less than semilocal functionals usually miss by in an insulator, so which direction is easier isn't settled.", "In meV per magnetic atom, the energy along b less that along [−0.30 0 1] is made of +0.0104 from spin–orbit coupling in second variation and −0.0006 from the dipolar fields between the atoms (without a sample's shape). Half the change in each element's spin–orbit energy is La +0.0047, Mg +0.0000, Cr +0.0049, O +0.0011. That splits what two elements cause together equally between them, and would add up to the first part if second order were exact.", "Orbital moments are means over a site's atoms, projected on orthogonalised (Löwdin) atomic orbitals, in second variation, and positive where parallel to the atom's spin.", "The dipolar part is summed over the spin density of the run without spin–orbit coupling. It leaves out each atom's field on itself, taking an atom to be all the points that lie nearest to it. With touching spheres as the atoms, it would be −0.0010 meV per magnetic atom, in place of −0.0006.", "In its projected form, r²SCAN sees the spin density only along the direction that is being tested, so a tilt of the spins away from that direction has no exchange field.", "The finest k-mesh has 600 points, with a smearing of 0.05 eV. The directions are compared by their free energies at that smearing. The PAW data and the cutoff, of 594 eV, are the defaults of the DFT code.", "The remaining notes are on the crystal's structure and ground state.", "In our tests on oxides of tetravalent or pentavalent Cr, so narrow a gap in r²SCAN with a U was typically a quarter of HSE06's. So it may be several times too narrow, though the only one that we could set against measurement was too wide."]}, "run_times": {"this_property": ["r²SCAN single point (20 atoms, 75 k-points, spin-polarised): 76 s on 4 vCPUs (Intel Xeon).", "NumPy and SciPy, dipolar sum over the spin density: 22 s on 4 vCPUs (Intel Xeon).", "r²SCAN single point with force-theorem magnetic anisotropy, continued from the converged state (20 atoms, 75 k-points, 600-point k-mesh for the non-self-consistent bands, spin-polarised): 8.0 min on 4 vCPUs (Intel Xeon).", "Together these used 38 vCPU-minutes."]}}